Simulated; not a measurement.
{"formula": "ScCo2Ge4", "space_group": "Pnma", "property": "plasma frequency and Fermi velocity", "method": {"name": "r²SCAN", "program": "The DFT code and BoltzTraP2 26.3.1", "known_error": "In our tests on 28 metals, its plasma frequencies missed the measured ones by 13% in the median and were mostly too high, most of all in the magnets Fe and FeSn, at 1.7 and 2.6 times the measured."}, "notes": ["BoltzTraP2 interpolated the bands from 252 irreducible k-points. The sums over the Fermi surface are at 300 K, without spin–orbit coupling. The plasma frequency is Drude's, unscreened. All electrons are taken to have one mean free path λ, which isn't calculated. Correlations that make electrons heavier are left out.", "The remaining notes are on the crystal's structure and ground state.", "r²SCAN puts the magnetic metals Cr, Fe and Co too low in energy beside many of their compounds, so one that has been made can seem unstable, most of all where that element is among its competing phases."], "structure": {"cell": {"a": 16.304, "b": 3.892, "c": 6.454}, "sites": [["Sc", "4c", 0.1422, 0.25, 0.0043], ["Co", "4c", 0.2122, 0.25, 0.4804], ["Co", "4c", 0.466, 0.25, 0.2498], ["Ge", "4c", 0.0654, 0.25, 0.525], ["Ge", "4c", 0.302, 0.25, 0.7744], ["Ge", "4c", 0.3198, 0.25, 0.1968], ["Ge", "4c", 0.4682, 0.25, 0.6271]], "relaxed_in": "r²SCAN", "starting_structure": "a calculated one from the Alexandria database"}, "values": {"plasma_frequency_eV": 2.94, "rms_fermi_velocity_1e5_m_per_s": 4.29, "resistivity_times_mean_free_path_1e-16_ohm_m2": 25.5, "lowest_plasma_frequency_eV": 1.04, "highest_plasma_frequency_eV": 4.37, "resistivity_times_mean_free_path_along_best_axis_1e-16_ohm_m2": 12.2, "resistivity_times_mean_free_path_along_worst_axis_1e-16_ohm_m2": 168}, "ground_state": {"method": "r²SCAN", "program": "dft", "energy_above_hull_meV_per_atom": 33, "magnetic_order": "none"}, "notes_on_the_results": {"notes": ["The plasma frequency is 4.37 eV along b, 2.40 along c and 1.04 along a, with a root mean square of 2.94. On their own k-mesh, these sums have 0.26 states per eV and atom at the Fermi level.", "The resistivity times λ is 12.2 × 10⁻¹⁶ Ω m² along b, 34.0 along c and 168 along a, with a harmonic mean of 25.5."]}, "run_times": {"this_property": ["r²SCAN single point with band energies, 5 runs (28 atoms, 120 k-points): from 53 s (bands at 45 k-points) to 4.3 min (bands at 320 k-points) on 16 vCPUs (Intel Xeon), summing to 10 min.", "BoltzTraP2, band interpolation and Boltzmann transport, 3 runs (28 atoms, 12 bands): from 3 s (45 irreducible k-points) to 4 s (252 irreducible k-points) on 4 vCPUs (AMD EPYC), summing to 11 s.", "Together these used 2.7 vCPU-hours."]}}